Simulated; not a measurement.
{"material": "P-31m Ta₂N(0001) on P6/mmm HfB₂(0001)", "family": "joints between two conductors", "design": {"substrate": "HfB2", "film": "Ta2N", "fit": 1}, "method": "One abrupt interface between two stoichiometric slabs in vacuum, at 0 K, with the film strained to the substrate. Indices are on the axes of each space group's standard setting. Each crystal was relaxed beforehand in r²SCAN+rVV10 in VASP. The learned potential PET-MAD ranked its faces and endings, and with D3 chose the arrangement, and but for magnetic metals and some other magnets set the film's thinning and inner displacements and each slab's far face, which DFT holds as they are. r²SCAN+rVV10 in our DFT code (PAW, 480 eV, dipole correction) relaxed up to 6 Å on each side of the interface, and the same atoms of each slab alone, for up to three pairs of endings. The values are those of the pair with the highest work of separation less the cost of its two cuts, which is the potential's less what the bare slabs gain in DFT.", "check_against_measurements": {"summary": "The works were compared with published values for 30 pairs. The 6 pairs of solid elements, whose values rest on estimated surface energies, were 0.27 J/m² off (root mean square), but the 24 of a metal on a carbide, nitride or boride, mostly measured as liquid drops and then raised by 28% (the median by which the solid metals' calculated surface energies exceed their liquids' measured surface tensions), were 1.3 J/m² too high on average, and their differences hardly beat predicting none (1.15 against 1.26 J/m²). The work functions of 41 faces, nearly all of elements, were 0.31 eV off, and 0.11 eV too low on average. Works between other compounds, and the distance, are unchecked. About a fifth of the library was added after this comparison: most of its magnets, ordered alloys and semimetals, every crystal of over 24 atoms, and those with Pr, Nd or a noble gas.", "properties": {"work of separation": {"bar": "missed, with an error in a change of 1.18 J/m², against a bar of 0.45 and 1.44 for predicting no change", "least_change_taken_as_resolved": "1.45 J/m²"}, "contact potential": {"bar": "missed, with an error in a change of 0.41 eV, against a bar of 0.30 and 0.82 for predicting no change", "least_change_taken_as_resolved": "0.45 eV"}}}, "warnings": ["Nothing tests how far the two crystals would react in time, or whether this interface could be grown. Other faces, endings or oxygen contents can give very different values."], "substrate": {"formula": "HfB2", "space_group": "P6/mmm", "lattice_lengths_A": [3.133, 3.133, 3.475], "face": "(0001)", "cells_in_the_ending": 1, "outer_planes_before_relaxing": "B₂, Hf at 1.7 Å", "on_the_relaxed_bare_face": "each element's outermost atom lies at a depth of 0.0 Å for B and 1.6 Å for Hf", "bare_work_function_eV": 6.24}, "film": {"formula": "Ta2N", "space_group": "P-31m", "lattice_lengths_A": [5.279, 5.279, 4.923], "face": "(0001)", "cells_in_the_ending": 1, "outer_planes_before_relaxing": "Ta₃, N at 1.2 Å, Ta₃ at 2.4 Å", "on_the_relaxed_bare_face": "each element's outermost atom lies at a depth of 0.0 Å for Ta and 1.1 Å for N", "note": "The lattice lengths are the unstrained crystal's, and the bare levels the strained film's.", "bare_work_function_eV": 4.88}, "fit": "1 cell of Ta₂N(0001) on 3 of HfB₂(0001), with [2-1-10] along [1-100], in 25.5 Å² and 63 atoms; the film is strained by +2.8% and +2.8% in the plane and −2.9% along its normal", "values": {"work_of_separation_J_per_m2": 8.98, "shortest_distance_across_A": 2.41, "contact_potential_eV": -1.36}, "standard_errors": {}, "definitions": {"work_of_separation_J_per_m2": "The energy to part the interface into two relaxed slabs, with the film still strained.", "shortest_distance_across_A": "The shortest distance between an atom of the substrate and one of the film.", "contact_potential_eV": "The film's work function less the substrate's, on the bare faces that join."}, "search": ["the learned potential PET-MAD, with D3's dispersion, relaxed 48 placings of 6 pairs of endings, and has a work of separation of 9.15 J/m² for this one", "HfB₂ ends, before relaxing and in one cell of its face, in B₂, Hf at 1.7 Å", "Ta₂N ends, before relaxing and in one cell of its face, in Ta₃, N at 1.2 Å, Ta₃ at 2.4 Å"], "other_endings": [], "bonding": "shortest distance across 2.41 Å (Ta–B, the film's atom first); contacts within 1.17 times their covalent radii and 0.7 Å of both atoms' shortest: Ta–B 70.6 per nm² at 2.41–2.46 Å", "structure": {"cell_A": [[0.0, 5.426, 0.0], [-4.699, -2.713, 0.0], [0.0, 0.0, 40.32]], "symbols": "Hf B B Hf B B Hf B B Hf B B Hf B B Hf B B Hf B B Hf B B Hf B B Hf B B Hf B B Hf B B N N Ta Ta Ta N Ta Ta Ta N N Ta Ta Ta N Ta Ta Ta N N Ta Ta Ta N Ta Ta Ta", "substrate_atoms": 36, "positions_from_the_learned_potential_A": [[-3.13, 0.0, 6.93], [-3.14, 1.81, 8.64], [-1.57, 0.9, 8.64], [-3.13, 0.0, 10.35], [-3.13, 1.81, 12.08], [-1.57, 0.9, 12.08], [-3.13, -0.0, 13.82], [-3.13, 1.81, 15.54], [-1.57, 0.9, 15.54], [-3.13, 0.0, 17.27], [-3.13, 1.81, 19.01], [-1.56, 0.91, 18.98], [-0.0, 0.0, 6.93], [-0.0, 1.81, 8.64], [-3.14, 3.62, 8.64], [-0.0, 0.0, 10.35], [-0.0, 1.81, 12.08], [-3.13, -1.81, 12.08], [0.0, 0.0, 13.82], [-4.7, -0.91, 15.54], [-3.13, 3.62, 15.54], [-4.7, 2.71, 17.27], [-4.7, -0.9, 18.96], [-3.14, -1.8, 18.97], [-1.57, 2.71, 6.93], [-1.57, 4.52, 8.64], [-0.0, 3.62, 8.64], [-1.57, 2.71, 10.35], [-1.57, 4.52, 12.08], [-0.0, 3.62, 12.08], [-1.57, 2.71, 13.82], [-1.57, 4.52, 15.54], [-4.7, 0.9, 15.54], [-1.57, 2.72, 17.27], [-1.57, -0.9, 19.01], [-4.7, 0.9, 18.98], [-1.57, -0.89, 33.39], [-3.13, 1.81, 33.39], [-3.08, 3.6, 32.53], [-0.0, 3.69, 32.52], [-1.62, 0.89, 32.53], [-4.7, -0.89, 31.36], [-1.57, 2.72, 30.18], [-0.0, 0.0, 30.18], [-3.13, 0.01, 30.18], [-1.57, -0.9, 28.97], [-3.14, 1.82, 28.97], [-3.13, -1.8, 27.77], [-0.0, 3.63, 27.77], [-1.58, 0.91, 27.76], [-0.0, 1.81, 26.58], [-1.57, 2.72, 25.4], [-0.0, 0.0, 25.4], [-3.13, 0.0, 25.4], [-1.57, -0.9, 24.21], [-3.13, 1.81, 24.21], [-3.14, -1.8, 23.0], [-0.0, 3.62, 23.0], [-1.57, 0.91, 23.0], [-0.0, 1.81, 21.88], [-1.55, 2.71, 20.57], [-4.7, -2.69, 20.57], [-3.15, -0.01, 20.57]], "relaxed_positions_A": [[-3.13, 0.0, 6.93], [-3.14, 1.81, 8.64], [-1.57, 0.9, 8.64], [-3.13, 0.0, 10.35], [-3.13, 1.81, 12.08], [-1.57, 0.9, 12.08], [-3.13, 0.0, 13.82], [-3.13, 1.81, 15.55], [-1.57, 0.9, 15.55], [-3.13, 0.0, 17.29], [-3.13, 1.81, 19.05], [-1.55, 0.92, 19.01], [-0.0, 0.0, 6.93], [-0.0, 1.81, 8.64], [-3.14, 3.62, 8.64], [-0.0, 0.0, 10.35], [0.0, 1.81, 12.08], [-3.13, -1.81, 12.08], [0.0, 0.0, 13.82], [-4.7, -0.9, 15.55], [-3.13, 3.62, 15.55], [-4.7, 2.71, 17.29], [-4.7, -0.9, 18.97], [-3.15, -1.8, 19.01], [-1.57, 2.71, 6.93], [-1.57, 4.52, 8.64], [-0.0, 3.62, 8.64], [-1.57, 2.71, 10.35], [-1.57, 4.52, 12.08], [0.0, 3.62, 12.08], [-1.57, 2.71, 13.82], [-1.57, 4.52, 15.55], [-4.7, 0.9, 15.55], [-1.57, 2.72, 17.29], [-1.56, -0.9, 19.05], [-4.7, 0.89, 19.01], [-1.58, -0.89, 33.46], [-3.14, 1.81, 33.45], [-3.09, 3.6, 32.59], [-0.01, 3.69, 32.58], [-1.62, 0.89, 32.59], [-4.7, -0.89, 31.42], [-1.58, 2.72, 30.24], [-0.01, 0.0, 30.24], [-3.14, 0.01, 30.24], [-1.58, -0.9, 29.03], [-3.14, 1.82, 29.03], [-3.14, -1.8, 27.83], [-0.01, 3.63, 27.83], [-1.58, 0.91, 27.83], [-0.01, 1.81, 26.64], [-1.58, 2.72, 25.46], [-0.0, 0.01, 25.45], [-3.14, 0.0, 25.45], [-1.58, -0.9, 24.24], [-3.14, 1.82, 24.24], [-3.13, -1.81, 23.02], [-0.01, 3.62, 23.03], [-1.58, 0.91, 23.03], [-0.01, 1.81, 21.9], [-1.55, 2.7, 20.63], [-4.7, -2.7, 20.63], [-3.15, -0.01, 20.63]], "largest_force_eV_per_A": 0.062}, "run_times": ["structure search with the learned potential PET-MAD and D3 (63 atoms): 155 s on 16 vCPUs (AMD EPYC).", "r²SCAN+rVV10 relaxation of a slab in our DFT code, 3 runs (27 to 63 atoms): 54 to 129 s each on 16 vCPUs (AMD EPYC, Intel Xeon).", "r²SCAN+rVV10 single point of a slab in our DFT code, 3 runs (27 to 63 atoms): 57 to 151 s each on 16 vCPUs (Intel Xeon)."]}